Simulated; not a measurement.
{"material": "amorphous SiO₂/largely crystalline HfO₂ with an oxide layer of 75% Ge and 25% In", "family": "dipole layers between amorphous silica and largely crystalline hafnia", "design": {"dopant": "In", "codopant": "Ge", "share": 75}, "added_cations_1e14_per_cm2": {"Ge": 5.44, "In": 1.81}, "method": "Learned potentials made this structure. NEP89 quenched the two films, and PET-MAD relaxed them, and then, with every mass set to 25 u, melted the middle of the stack at 5000 K, held it at 3200 K for 4.5 ps, cooled it to 1400 K in 9 ps and then to 100 K, and relaxed it. r²SCAN at 500 eV (PAW, Γ point, dipole correction) then relaxed it for up to 12 steps, towards 0.12 eV/Å. Atoms tagged 0 stayed where the potentials put them, and those tagged 2 moved as one body. The undoped stacks' and crystalline oxides' values were calculated beforehand in the DFT code, with the same PAW files. A threshold shift is the vacuum step of a blank, which is the same stack with a layer of HfO₂, less this stack's.", "check_against_measurements": "This method missed its check: for six elements, differences between mean shifts were 0.32 V off, where 0.25 was allowed and predicting no change gives 0.44. That supports a large change's direction, and not its size. The other quantities are unchecked. No measured shift was compared for Ge. No measured shift was compared for In.", "limits": "There is no silicon channel, gate metal or fixed charge, and the layer was put at the interface by hand. The potentials have no explicit long-range electrostatics. PET-MAD's energies favour large dipoles more than r²SCAN's do, so it probably exaggerates differences between layers. The slab's free faces can set its gap. The melt's height is fixed by an assumed volume for each oxide, which the added thickness mostly repeats.", "note": "This is one small glass. Its step scatters from glass to glass by 0.6 to 1.2 V, depending on the layer, so only the mean of many is a prediction. A state's shares are as the DFT code divides it among the atoms, and another division would give other shares.", "zero_of_the_shifts": "The blank only adds HfO₂ to HfO₂, which should shift nothing, yet its vacuum step lies 0.26 ± 0.05 V from that of the stack with no layer, for an unknown cause. So the zero of these shifts is unsure by about that much, and those from the blank were mostly more negative than the measured ones. This layer's mean shift is negative from the blank and positive from the stack with no layer, so the calculation doesn't show which way it moves a threshold.", "threshold_shift_of_all_cells_V": {"mean": -0.107, "standard_error": 0.071, "cells": 124, "mean_from_the_stack_with_no_layer": 0.168}, "r2SCAN": {"vacuum_step_hafnia_less_silica_eV": -2.198, "slab_gap_eV": 3.532, "highest_filled_state_shares": {"Si": 0.01, "O": 0.95, "Hf": 0.02, "Ge": 0.01, "In": 0.01}, "lowest_empty_state_shares": {"Si": 0.02, "O": 0.58, "Hf": 0.07, "Ge": 0.17, "In": 0.16}, "threshold_shift_V": 0.593, "largest_force_left_eV_per_angstrom": 0.206, "dopants": {"Ge": {"effective_coordination_number": 3.93, "oxygen_bond_angstrom": 1.759, "share_of_its_oxygens_on_Si": 0.24, "share_of_its_oxygens_on_Hf": 0.57}, "In": {"effective_coordination_number": 4.91, "oxygen_bond_angstrom": 2.141, "share_of_its_oxygens_on_Si": 0.22, "share_of_its_oxygens_on_Hf": 0.56}}, "Si_O_Si_bridges": 42, "oxygens_on_one_Si": 12, "O_O_bonds": 0}, "structure_from_the_learned_potentials": {"cell_angstrom": [10.5, 10.5, 29.0], "elements": "Si Si O O Si O O Si O Si Si Si O O O O Si Si O O O O Si O O O O O Si O Si O O O O O Si O Si O Si O O O O O O O O O Si O Si Si Si Si O Si O O O O O Si Si O O O O O O Si O Hf O Hf O O O O O O O O O Hf O Hf Hf O O O O O O Hf Hf O Hf Hf O O O O O O Hf Hf O Hf Hf Hf O O Hf O Hf O O Hf O Hf O O Hf Hf O Hf O O O O O O Hf O O O O Hf O Hf O O O Ge In O O In O Ge O O Ge O Ge O O Ge O O O O O O Ge", "tags": "01100001000110100010110101011010010101101011100000010111000111101101010122212111112121121221121211112112222111212221222222221211222111221122111111111111111111111111111", "positions_angstrom": [[4.136, 7.156, 6.24], [7.578, 0.499, 11.561], [7.862, 1.901, 10.775], [8.192, 3.64, 8.558], [0.783, 10.255, 5.892], [3.46, 0.611, 8.924], [5.888, 6.121, 8.459], [3.776, 6.325, 11.532], [10.328, 5.417, 7.837], [1.398, 2.364, 6.386], [1.23, 7.497, 5.811], [4.792, 0.281, 15.233], [8.13, 9.65, 10.757], [1.045, 3.868, 5.962], [2.485, 2.826, 9.785], [9.166, 0.664, 8.757], [3.33, 0.616, 7.317], [4.938, 7.411, 8.855], [5.796, 1.582, 15.28], [4.761, 0.127, 6.777], [0.445, 9.508, 18.071], [4.002, 6.702, 16.364], [5.347, 4.935, 7.436], [3.39, 1.081, 11.518], [4.253, 4.158, 8.346], [5.73, 9.492, 15.021], [7.31, 9.97, 6.993], [1.194, 6.517, 9.871], [9.041, 8.277, 10.657], [4.71, 5.647, 6.121], [8.558, 3.239, 10.123], [0.608, 2.029, 7.766], [0.932, 1.259, 5.256], [1.08, 0.65, 10.025], [3.703, 7.352, 7.799], [3.418, 4.983, 10.728], [5.804, 9.42, 7.061], [5.02, 2.845, 10.488], [8.794, 5.716, 12.099], [8.168, 1.87, 6.612], [10.498, 1.516, 9.167], [9.794, 10.191, 6.488], [8.254, 0.284, 13.024], [5.963, 0.688, 11.841], [2.396, 7.04, 12.062], [0.265, 6.257, 5.368], [1.03, 7.616, 7.44], [5.348, 8.243, 5.993], [2.071, 10.156, 6.91], [5.714, 8.797, 8.565], [7.937, 3.423, 6.985], [10.118, 2.798, 10.062], [8.584, 0.428, 7.235], [2.589, 1.241, 10.126], [3.821, 3.732, 9.823], [0.902, 6.958, 11.424], [6.418, 3.913, 6.808], [10.377, 4.962, 6.275], [2.784, 7.264, 5.383], [4.525, 7.301, 10.441], [0.024, 8.352, 11.412], [8.35, 4.484, 11.108], [8.245, 5.546, 13.574], [0.256, 6.779, 8.606], [4.825, 1.855, 11.785], [8.231, 4.196, 16.645], [2.973, 2.084, 6.687], [9.475, 7.709, 9.15], [0.846, 8.879, 5.041], [8.214, 7.088, 11.392], [8.918, 4.305, 6.03], [1.458, 2.36, 17.272], [3.52, 0.291, 23.895], [10.14, 7.288, 22.432], [6.006, 2.039, 22.132], [6.31, 5.432, 19.905], [6.004, 5.538, 22.139], [2.424, 7.262, 20.114], [5.592, 5.743, 18.084], [8.47, 0.289, 16.047], [2.79, 5.388, 18.395], [7.578, 7.097, 20.033], [0.755, 9.037, 22.139], [10.485, 0.255, 20.31], [0.752, 5.539, 22.145], [3.794, 7.186, 18.48], [8.287, 2.029, 18.104], [2.227, 2.039, 23.524], [7.369, 2.35, 16.183], [8.768, 3.787, 23.9], [8.729, 2.044, 21.936], [0.942, 3.896, 17.125], [2.548, 0.365, 20.08], [3.482, 2.046, 21.94], [5.701, 1.823, 18.162], [10.14, 3.789, 22.428], [1.586, 2.079, 20.124], [7.04, 6.894, 16.048], [2.042, 5.49, 16.274], [9.384, 3.879, 18.321], [6.005, 9.038, 22.136], [3.181, 9.082, 18.576], [0.074, 3.946, 20.122], [3.48, 9.037, 21.943], [3.518, 3.788, 23.898], [8.726, 5.538, 21.943], [2.226, 5.537, 23.528], [1.575, 9.088, 19.858], [7.76, 0.325, 19.908], [6.641, 9.08, 19.88], [2.226, 9.037, 23.527], [9.355, 0.285, 18.644], [8.768, 0.291, 23.89], [8.767, 7.288, 23.902], [7.475, 9.037, 23.524], [8.449, 8.849, 18.532], [10.143, 0.289, 22.423], [6.327, 3.787, 23.949], [3.477, 5.538, 21.942], [7.477, 2.039, 23.52], [3.517, 7.288, 23.896], [4.893, 0.289, 22.425], [6.33, 0.29, 23.949], [1.077, 3.787, 23.955], [1.753, 5.343, 20.114], [7.475, 5.537, 23.526], [3.462, 0.409, 14.187], [6.686, 2.132, 19.779], [1.08, 0.29, 23.95], [1.077, 7.29, 23.959], [6.327, 7.289, 23.952], [1.602, 9.146, 15.411], [5.297, 0.25, 20.288], [2.73, 2.109, 18.241], [4.889, 3.788, 22.424], [8.729, 9.035, 21.941], [5.373, 3.722, 20.364], [0.47, 5.939, 15.312], [0.755, 2.04, 22.136], [4.89, 7.286, 22.426], [0.348, 0.48, 13.832], [4.118, 0.452, 18.52], [1.583, 7.244, 17.363], [2.587, 3.679, 20.468], [3.962, 0.224, 16.615], [9.091, 7.285, 19.163], [7.237, 8.972, 16.312], [5.83, 9.125, 18.114], [4.626, 5.807, 12.84], [8.935, 5.941, 15.439], [5.706, 4.536, 15.235], [5.596, 5.948, 16.291], [10.426, 7.506, 20.255], [7.755, 4.028, 19.548], [0.548, 8.411, 16.585], [3.011, 4.45, 14.844], [9.204, 0.82, 14.366], [9.503, 5.925, 18.196], [1.42, 1.527, 15.944], [4.466, 4.384, 13.907], [5.104, 7.258, 20.209], [0.255, 1.928, 18.362], [4.744, 2.877, 13.059], [9.398, 8.084, 16.074], [10.444, 5.836, 12.089], [8.738, 2.445, 14.753], [1.827, 0.254, 14.796]]}, "structure_after_r2SCAN": {"cell_angstrom": [10.5, 10.5, 29.0], "elements": "Si Si O O Si O O Si O Si Si Si O O O O Si Si O O O O Si O O O O O Si O Si O O O O O Si O Si O Si O O O O O O O O O Si O Si Si Si Si O Si O O O O O Si Si O O O O O O Si O Hf O Hf O O O O O O O O O Hf O Hf Hf O O O O O O Hf Hf O Hf Hf O O O O O O Hf Hf O Hf Hf Hf O O Hf O Hf O O Hf O Hf O O Hf Hf O Hf O O O O O O Hf O O O O Hf O Hf O O O Ge In O O In O Ge O O Ge O Ge O O Ge O O O O O O Ge", "tags": "01100001000110100010110101011010010101101011100000010111000111101101010122212111112121121221121211112112222111212221222222221211222111221122111111111111111111111111111", "positions_angstrom": [[4.136, 7.156, 6.24], [7.63, 0.498, 11.577], [7.885, 1.909, 10.799], [8.192, 3.64, 8.558], [0.783, 10.255, 5.892], [3.46, 0.611, 8.924], [5.888, 6.121, 8.459], [3.847, 6.305, 11.529], [10.328, 5.417, 7.837], [1.398, 2.364, 6.386], [1.23, 7.497, 5.811], [4.913, 0.337, 14.975], [8.236, 9.661, 10.808], [1.045, 3.868, 5.962], [2.487, 2.838, 9.791], [9.166, 0.664, 8.757], [3.33, 0.616, 7.317], [4.938, 7.411, 8.855], [5.921, 1.632, 15.026], [4.761, 0.127, 6.777], [0.602, 9.62, 17.725], [4.191, 6.804, 15.988], [5.347, 4.935, 7.436], [3.411, 1.076, 11.477], [4.253, 4.158, 8.346], [5.849, 9.55, 14.782], [7.31, 9.97, 6.993], [1.245, 6.513, 9.841], [9.116, 8.28, 10.699], [4.71, 5.647, 6.121], [8.567, 3.227, 10.098], [0.608, 2.029, 7.766], [0.932, 1.259, 5.256], [1.075, 0.652, 10.024], [3.703, 7.352, 7.799], [3.541, 4.911, 10.797], [5.804, 9.42, 7.061], [5.06, 2.749, 10.37], [8.835, 5.676, 12.016], [8.168, 1.87, 6.612], [10.497, 1.515, 9.16], [9.794, 10.191, 6.488], [8.271, 0.356, 13.064], [5.999, 0.619, 11.789], [2.444, 6.946, 12.072], [0.265, 6.257, 5.368], [1.03, 7.616, 7.44], [5.348, 8.243, 5.993], [2.071, 10.156, 6.91], [5.714, 8.797, 8.565], [7.937, 3.423, 6.985], [10.127, 2.8, 10.055], [8.584, 0.428, 7.235], [2.579, 1.248, 10.105], [3.854, 3.696, 9.809], [0.963, 6.906, 11.402], [6.418, 3.913, 6.808], [10.377, 4.962, 6.275], [2.784, 7.264, 5.383], [4.53, 7.302, 10.435], [0.102, 8.311, 11.444], [8.326, 4.513, 11.01], [8.324, 5.382, 13.486], [0.256, 6.779, 8.606], [4.879, 1.79, 11.684], [8.313, 4.531, 16.434], [2.973, 2.084, 6.687], [9.503, 7.704, 9.189], [0.846, 8.879, 5.041], [8.273, 7.107, 11.444], [8.918, 4.305, 6.03], [1.59, 2.574, 16.893], [3.624, 0.452, 23.506], [10.243, 7.45, 22.043], [6.11, 2.2, 21.743], [6.446, 5.571, 19.574], [6.107, 5.699, 21.75], [2.571, 7.433, 19.734], [5.784, 5.893, 17.745], [8.929, 0.127, 15.938], [2.986, 5.55, 18.047], [7.75, 7.2, 19.653], [0.858, 9.198, 21.75], [10.57, 0.437, 19.904], [0.856, 5.701, 21.756], [3.973, 7.43, 18.122], [8.348, 2.225, 17.722], [2.33, 2.201, 23.135], [7.135, 2.816, 15.984], [8.872, 3.949, 23.511], [8.833, 2.205, 21.547], [1.051, 4.104, 16.793], [2.626, 0.586, 19.736], [3.586, 2.207, 21.551], [5.808, 2.112, 17.773], [10.243, 3.95, 22.04], [1.613, 2.282, 19.75], [7.18, 7.012, 15.583], [2.262, 5.659, 15.994], [9.511, 3.979, 17.971], [6.108, 9.199, 21.747], [3.365, 9.313, 18.313], [0.12, 4.004, 19.79], [3.584, 9.198, 21.554], [3.621, 3.949, 23.509], [8.83, 5.699, 21.554], [2.329, 5.699, 23.139], [1.697, 9.278, 19.514], [7.86, 0.459, 19.432], [6.787, 9.179, 19.503], [2.329, 9.198, 23.138], [9.453, 0.418, 18.149], [8.872, 0.452, 23.501], [8.87, 7.45, 23.513], [7.578, 9.198, 23.135], [8.604, 8.964, 18.211], [10.246, 0.45, 22.034], [6.431, 3.948, 23.56], [3.581, 5.699, 21.553], [7.58, 2.201, 23.131], [3.621, 7.449, 23.508], [4.996, 0.45, 22.036], [6.433, 0.452, 23.56], [1.181, 3.948, 23.566], [1.783, 5.566, 19.646], [7.578, 5.698, 23.138], [3.601, 0.459, 13.931], [6.843, 2.292, 19.416], [1.183, 0.451, 23.561], [1.18, 7.452, 23.57], [6.43, 7.45, 23.563], [1.675, 9.297, 15.042], [5.428, 0.428, 19.875], [2.836, 2.355, 17.903], [4.992, 3.949, 22.035], [8.832, 9.196, 21.552], [5.487, 3.863, 19.991], [0.736, 6.232, 15.01], [0.858, 2.202, 21.747], [4.993, 7.448, 22.037], [0.398, 0.726, 13.61], [4.167, 0.736, 18.23], [1.877, 7.455, 17.05], [2.594, 3.902, 20.109], [4.091, 0.341, 16.36], [9.266, 7.411, 18.793], [7.412, 9.041, 16.001], [5.98, 9.001, 17.754], [4.771, 5.845, 12.821], [9.184, 6.056, 15.18], [5.855, 4.489, 15.125], [5.793, 6.085, 15.982], [10.575, 7.672, 19.912], [7.881, 4.178, 19.22], [0.721, 8.492, 16.25], [3.17, 4.4, 14.701], [9.292, 0.941, 14.335], [9.898, 6.022, 17.98], [1.671, 1.764, 15.564], [4.6, 4.348, 13.755], [5.255, 7.412, 19.867], [0.359, 2.073, 17.91], [4.884, 2.87, 12.916], [9.551, 8.061, 15.888], [10.481, 5.767, 12.005], [8.705, 2.497, 14.819], [1.931, 0.413, 14.471]]}, "run_times": ["melt and quench of 2 cells with the learned potential PET-MAD, 64 runs (167 atoms): 2,345 to 8,513 s each on 4 vCPUs (AMD EPYC, Intel Xeon).", "r²SCAN relaxation, 126 runs (167 atoms): 116 to 744 s each on 16 vCPUs (AMD EPYC, Intel Xeon).", "HSE06 single point, 4 runs (167 atoms): 436 to 985 s each on 16 vCPUs (AMD EPYC, Intel Xeon).", "r²SCAN relaxation (167 atoms): 988 s on 16 vCPUs (Intel Xeon)."]}